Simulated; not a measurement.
{"formula": "SmPO4", "space_group": "P6_422", "property": "band gap", "method": {"name": "HSE06, without phonons or spin–orbit coupling", "program": "our DFT code"}, "notes": ["Real 4f levels can lie within the gap, and absorb light below it.", "The remaining notes are on the crystal's structure and ground state.", "A real form can lie above another if it is made at high pressure or temperature. DFT can also misrank two forms, as r²SCAN puts rutile above anatase, and hcp Co above bcc.", "Sm is calculated as trivalent, with its 4f electrons held in the core, so their moment and levels are left out. Its PAW file is pslibrary's, regenerated with an added f projector that was set by agreement with VASP.", "Sm's empty 4f level may really lie below the conduction band, and narrow the gap."], "values": {"band_gap_eV": 7.12, "gap_type": "direct", "valence_top_at": "Γ", "conduction_bottom_at": "Γ", "least_direct_gap_eV": 7.12}, "structure": {"cell": {"a": 7.033, "c": 6.299}, "sites": [["Sm", "3c", 0.5, 0, 0], ["P", "3d", 0.5, 0, 0.5], ["O", "12k", 0.1382, 0.4454, 0.6832]], "relaxed_in": "r²SCAN", "starting_structure": "a measured one from the Crystallography Open Database"}, "ground_state": {"method": "r²SCAN", "program": "our DFT code", "energy_above_hull_meV_per_atom": 28, "band_gap_eV": 6.05, "magnetic_order_without_4f_moments": "none"}, "notes_on_the_results": {"notes": ["The remaining notes are on the crystal's structure and ground state.", "The crystal's relaxation began in space group P3_121 with 18 atoms in the primitive cell, and ended within 0.03 Å of the higher symmetry of space group P6_422.", "The crystal lies 28 meV per atom above another structure of this formula, a measured one (COD 9001651) in space group P2_1/c."], "on_the_method": {"known_error": "In our tests on 19 crystals other than halides to which it gave over 6 eV, HSE06 missed the measured gap, mostly an edge of absorption, by 0.65 eV on average, and was usually too narrow."}}, "run_times": {"this_property": ["Our DFT code, HSE06 single point with band energies (18 atoms, 3×3×3 k-mesh, bands at 5 k-points): 87 s on 16 vCPUs (AMD EPYC)."]}}